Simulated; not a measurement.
{"material": "amorphous In₄₉Sn₃₇Ga₁₄ oxide", "family": "amorphous oxide semiconductors", "design": {"base": "In", "second": "Ga", "second_percent": 14, "third": "Sn", "third_percent": 37, "fourth": null, "fourth_percent": 0}, "nominal_atomic_percent": {"Ga": 5.21, "In": 18.25, "O": 62.76, "Sn": 13.78}, "method": "One cell of this glass, which learned potentials quenched from the melt and DFT then relaxed. One cell's values scatter about the glass's. Springs kept the hot anions from pairing. So fast a quench leaves more disorder than a real glass has, and the composition may really crystallise or unmix. VASP then calculated the cells in r²SCAN+rVV10 at one k-point, without spin. A cell counts as relaxed if no force is over 0.15 eV/Å. A learned potential proposes how the ions follow a strain or a field, and directions in which it slides are pinned. That can leave one cell's modulus a fifth too high. The moduli are Voigt's averages, an upper bound. Neighbours are counted within 1.32 times the cation's usual distance to its three nearest anions, and their means are over the cations. The mean bond length averages each kind of bond's median. The formation energy is from the elements' crystals and molecules, whose runs had their own cutoff and k-meshes, with no correction. The electrons' responses are plain r²SCAN's. The spectrum is of independent electrons on a finer mesh, with the empty bands raised by HSE06's shift. Tauc's line is fitted where α is 30,000 to 200,000 per cm, and no gap is given where it ends well below the cells' lowest transitions. The index is at 633 nm, from ε∞ in a finite field, with that spectrum's dispersion.", "check_against_measurements": {"summary": "Against measurements on dense films and bulk glasses of oxides and oxynitrides, this method's mean error, and its root-mean-square error in a change, were: density 1% low and 5% (45 cases); Young's modulus 18% low and 21% (29 cases); index 1% high and 3% (34 cases); dielectric constant κ 3% low and 37% (76 cases); Tauc gap 13% low and 23% (31 cases, and 1 with no value). Over amorphous materials of all sorts, they were 1% high and 2% for 50 bond lengths, and 1% high and 13% for 53 coordination numbers. No formation energy or thermal conductivity was compared.", "properties": {"density": {"bar": "met", "least_change_taken_as_resolved": "12%"}, "Young's modulus": {"bar": "missed, with an error in a change of 21% (23% among films), against a bar of 11% and 64% for predicting no change", "least_change_taken_as_resolved": "26%"}, "refractive index": {"bar": "missed, with an error in a change of 4.1% among films, against a bar of 3.5% and 19% for predicting no change", "least_change_taken_as_resolved": "7%"}, "dielectric constant κ": {"bar": "missed, with an error in a change of 37% (45% among films), against a bar of 15% and 90% for predicting no change", "least_change_taken_as_resolved": "57%"}, "mean bond length": {"bar": "missed, with an error in a change of 2.7% among films, against a bar of 2% and 22% for predicting no change", "least_change_taken_as_resolved": "4%"}, "mean coordination number": {"bar": "missed, with an error in a change of 13% (15% among films), against a bar of 10% and 69% for predicting no change", "least_change_taken_as_resolved": "17%"}}}, "atoms_in_the_cell": {"Ga": 6, "In": 18, "O": 64, "Sn": 14}, "density_g_per_cm3": 6.472, "youngs_modulus_gpa": 93.936, "mean_coordination": 5.447, "mean_bond_length_angstrom": 2.083, "formation_energy_ev_per_atom": -1.797, "bulk_modulus_gpa": 88.304, "shear_modulus_gpa": 35.509, "failures": [], "structure_from_the_learned_potential": {"cubic_cell_side_angstrom": 11.014, "positions_angstrom": {"Ga": [[8.954, 7.039, 8.593], [2.07, 0.135, 6.857], [5.313, 8.959, 9.193], [3.806, 0.632, 2.472], [4.421, 9.496, 5.109], [0.568, 1.414, 9.22]], "In": [[3.482, 0.897, 10.204], [5.064, 3.369, 0.71], [4.094, 6.256, 5.542], [9.466, 2.227, 6.996], [7.821, 2.2, 4.27], [9.944, 5.543, 5.58], [0.034, 0.274, 4.342], [5.36, 5.99, 9.39], [2.008, 5.641, 2.856], [5.74, 0.587, 6.703], [7.395, 5.434, 3.367], [8.549, 10.243, 8.586], [10.315, 3.183, 2.597], [7.884, 8.001, 0.49], [4.923, 6.998, 1.314], [0.086, 7.018, 0.234], [6.878, 9.983, 3.218], [1.653, 3.964, 10.725]], "O": [[7.802, 6.441, 5.686], [3.17, 4.708, 4.388], [1.897, 9.265, 7.949], [7.69, 0.956, 7.44], [0.559, 4.15, 6.403], [4.538, 5.368, 0.193], [3.204, 2.772, 0.014], [10.687, 9.8, 2.928], [9.427, 5.892, 10.266], [1.26, 6.78, 9.444], [7.765, 0.814, 2.709], [2.245, 10.586, 2.182], [2.712, 8.716, 4.781], [9.629, 7.699, 1.476], [10.849, 7.486, 5.252], [6.217, 3.085, 7.212], [3.835, 10.809, 6.263], [10.264, 6.07, 7.629], [2.175, 1.269, 8.309], [7.303, 6.097, 8.369], [5.926, 1.752, 4.825], [4.054, 7.586, 8.853], [1.34, 0.817, 10.771], [5.889, 4.891, 4.929], [10.702, 3.659, 0.689], [4.893, 1.126, 1.05], [0.184, 3.35, 9.23], [8.956, 8.491, 9.772], [10.178, 0.746, 8.3], [3.906, 9.975, 9.841], [6.367, 10.131, 5.254], [3.655, 2.954, 6.114], [5.671, 3.947, 2.569], [4.912, 5.318, 7.366], [3.767, 6.931, 3.128], [0.877, 9.024, 0.003], [4.891, 1.463, 8.576], [0.147, 1.325, 2.525], [4.571, 9.991, 3.234], [8.558, 3.873, 5.861], [9.687, 0.12, 0.183], [7.113, 9.791, 1.203], [5.295, 7.899, 5.615], [8.845, 8.575, 7.236], [7.141, 0.322, 9.912], [2.186, 6.529, 6.557], [0.639, 10.18, 5.996], [3.317, 2.127, 3.468], [8.519, 3.394, 8.544], [6.823, 6.942, 2.089], [6.076, 7.765, 10.473], [1.322, 1.433, 5.57], [3.302, 8.187, 0.785], [0.758, 4.122, 3.69], [1.552, 5.616, 0.877], [6.376, 9.527, 7.836], [2.675, 4.359, 8.753], [7.843, 2.638, 11.0], [8.363, 3.612, 2.906], [5.637, 3.681, 9.646], [9.485, 5.954, 3.58], [9.529, 1.454, 5.085], [8.279, 8.711, 4.172], [1.036, 7.498, 2.748]], "Sn": [[4.279, 3.38, 7.971], [1.154, 5.403, 7.927], [0.362, 10.748, 1.165], [1.313, 8.342, 6.25], [7.872, 0.625, 0.737], [2.467, 8.482, 9.794], [2.7, 8.673, 2.673], [7.285, 8.411, 6.022], [9.403, 3.893, 10.253], [4.777, 3.283, 4.246], [1.872, 3.224, 5.123], [6.924, 2.171, 9.034], [6.964, 4.899, 6.744], [10.055, 7.924, 3.411]]}}, "structure_relaxed_by_dft": {"cubic_cell_side_angstrom": 10.988, "positions_angstrom": {"Ga": [[8.927, 7.03, 8.558], [2.065, 0.112, 6.856], [5.309, 8.941, 9.162], [3.824, 0.64, 2.456], [4.412, 9.463, 5.105], [0.59, 1.469, 9.186]], "In": [[3.487, 0.898, 10.187], [5.119, 3.362, 0.698], [4.057, 6.248, 5.559], [9.481, 2.249, 6.954], [7.793, 2.194, 4.252], [9.936, 5.508, 5.549], [0.035, 0.258, 4.334], [5.316, 5.967, 9.365], [1.997, 5.639, 2.863], [5.741, 0.598, 6.665], [7.375, 5.432, 3.362], [8.566, 10.235, 8.565], [10.283, 3.174, 2.593], [7.86, 7.972, 0.477], [4.909, 6.988, 1.319], [0.072, 7.032, 0.229], [6.86, 9.926, 3.197], [1.682, 3.936, 10.741]], "O": [[7.795, 6.433, 5.677], [3.15, 4.705, 4.386], [1.885, 9.252, 7.947], [7.701, 0.957, 7.393], [0.535, 4.082, 6.399], [4.51, 5.348, 0.209], [3.23, 2.745, 0.078], [10.675, 9.776, 2.912], [9.366, 5.88, 10.287], [1.246, 6.755, 9.434], [7.761, 0.784, 2.716], [2.255, 10.578, 2.148], [2.695, 8.673, 4.798], [9.597, 7.708, 1.471], [10.829, 7.441, 5.234], [6.204, 3.066, 7.172], [3.833, 10.782, 6.259], [10.226, 6.037, 7.614], [2.202, 1.298, 8.283], [7.277, 6.085, 8.351], [5.891, 1.74, 4.786], [4.033, 7.57, 8.811], [1.335, 0.861, 10.744], [5.871, 4.888, 4.923], [10.678, 3.507, 0.648], [4.978, 1.12, 1.059], [0.212, 3.45, 9.167], [8.956, 8.477, 9.749], [10.179, 0.778, 8.277], [3.905, 9.954, 9.832], [6.359, 10.108, 5.229], [3.641, 2.948, 6.093], [5.657, 3.964, 2.566], [4.892, 5.299, 7.345], [3.756, 6.927, 3.127], [0.871, 9.035, 0.0], [4.896, 1.449, 8.559], [0.176, 1.331, 2.53], [4.549, 9.95, 3.222], [8.524, 3.869, 5.832], [9.631, 0.147, 0.192], [7.062, 9.759, 1.179], [5.29, 7.868, 5.61], [8.854, 8.568, 7.212], [7.135, 0.32, 9.864], [2.148, 6.475, 6.583], [0.612, 10.133, 5.993], [3.301, 2.143, 3.434], [8.52, 3.372, 8.525], [6.803, 6.956, 2.105], [6.057, 7.729, 10.44], [1.337, 1.401, 5.552], [3.273, 8.151, 0.777], [0.726, 4.131, 3.702], [1.465, 5.569, 0.91], [6.385, 9.497, 7.803], [2.696, 4.34, 8.762], [7.778, 2.653, 10.98], [8.325, 3.605, 2.874], [5.633, 3.693, 9.604], [9.463, 5.931, 3.547], [9.529, 1.478, 5.045], [8.276, 8.695, 4.173], [1.033, 7.491, 2.74]], "Sn": [[4.263, 3.355, 7.946], [1.113, 5.32, 7.955], [0.346, 10.754, 1.153], [1.292, 8.296, 6.264], [7.798, 0.631, 0.738], [2.459, 8.462, 9.78], [2.691, 8.669, 2.67], [7.278, 8.396, 6.014], [9.368, 3.894, 10.237], [4.759, 3.293, 4.234], [1.859, 3.197, 5.096], [6.916, 2.166, 8.991], [6.942, 4.895, 6.725], [10.032, 7.905, 3.402]]}}, "run_times": ["melt and quench on the learned potential PET-MAD-S 1.6 (with VASP's single points, to correct its pressure), 6 runs (102 atoms): 2,709 to 5,011 s each on 16 vCPUs (AMD EPYC, Intel Xeon).", "r²SCAN+rVV10 relaxation in VASP, 6 runs (102 atoms): 1,527 to 9,288 s each on 16 vCPUs (AMD EPYC, Intel Xeon).", "r²SCAN response to a field in VASP, 4 runs (102 atoms): 2,837 to 3,668 s each on 16 vCPUs (AMD EPYC).", "r²SCAN+rVV10 force constants in VASP, 4 runs (102 atoms): 1,373 to 2,580 s each on 16 vCPUs (AMD EPYC, Intel Xeon).", "r²SCAN+rVV10 elastic constants in VASP, 6 runs (102 atoms): 2,572 to 4,543 s each on 16 vCPUs (AMD EPYC, Intel Xeon).", "HSE06 levels in VASP, 4 runs (102 atoms): 328 to 518 s each on 16 vCPUs (AMD EPYC, Intel Xeon).", "r²SCAN optical spectrum in VASP, 4 runs (102 atoms): 1,662 to 2,517 s each on 16 vCPUs (AMD EPYC, Intel Xeon)."]}